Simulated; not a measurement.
{"formula": "Hf3TaB4", "space_group": "Pm", "property": "relaxed structure and formation energy", "method": {"name": "r²SCAN", "program": "dft", "known_error": "On alloys and other crystals with few anions or none in our tests, it missed measured formation enthalpies by 0.05 eV per atom and volumes by 1.5% on average. Its competing phases and elements may have used any of our builds. Put on one zero, their energies agreed within 0.13 meV per atom in nine of ten, but about one magnetic run in fifty ended in another state."}, "notes": ["A learned potential took the relaxation's first steps, and DFT finished it. No distortion of lower symmetry was looked for, except any that an order of spins or orbitals brings, so the crystal may be unstable against one.", "The values with spin–orbit coupling rest on a further run, with no atom moved. All the others leave it out.", "The hull is built from a list of measured and predicted phases of these elements, in the same method. Most of those were relaxed by a learned potential and then loosely by DFT, which in a few left the potential's cell as it was.", "In our tests the cohesive energies of 22 transition metals missed by 0.4 eV per atom on average, and a compound carries its elements' errors in proportion.", "The states at the Fermi level are averaged over about 0.1 eV.", "A label such as Hf1 counts that element's sites, in the structure's order.", "The formation energy is relative to hcp Hf, bcc Ta and α-rhombohedral B.", "Our list of phases has no other structure of this formula, so none was compared."], "structure": {"cell": {"a": 4.866, "b": 3.183, "c": 6.426, "beta": 90.68}, "sites": [["Hf", "1a", 0, 0, 0], ["Hf", "1a", 0.2516, 0, 0.4936], ["Hf", "1b", 0.5031, 0.5, 0.8498], ["Ta", "1b", 0.7499, 0.5, 0.3529], ["B", "1a", 0.4796, 0, 0.1472], ["B", "1a", 0.7761, 0, 0.6385], ["B", "1b", 0.2898, 0.5, 0.2029], ["B", "1b", 0.9693, 0.5, 0.6975]], "relaxed_in": "r²SCAN", "before_relaxation": {"source": "a guess, made by putting other elements into another crystal's structure, and relaxing or resizing it with learned potentials", "space_group": "Pm", "cell": {"a": 4.882, "b": 3.177, "c": 6.398, "beta": 90.55}, "sites": [["Hf", "1a", 0, 0, 0], ["Hf", "1a", 0.2467, 0, 0.494], ["Hf", "1b", 0.5031, 0.5, 0.8497], ["Ta", "1b", 0.7479, 0.5, 0.3503], ["B", "1a", 0.4723, 0, 0.148], ["B", "1a", 0.7764, 0, 0.6401], ["B", "1b", 0.2891, 0.5, 0.203], ["B", "1b", 0.9639, 0.5, 0.6948]]}}, "values": {"formation_energy_eV_per_atom": -0.811, "energy_above_hull_meV_per_atom": 12, "cohesive_energy_eV_per_atom": 7.29, "band_gap_eV": 0.0, "states_at_fermi_level_per_eV_per_atom": 0.34, "unenhanced_sommerfeld_coefficient_mJ_per_K2_per_mol_of_atoms": 0.81, "density_g_per_cm3": 12.68, "volume_Å3_per_atom": 12.44, "magnetic_order": "none", "formation_energy_with_spin_orbit_eV_per_atom": -0.813, "band_gap_with_spin_orbit_eV": 0.0, "states_at_fermi_level_with_spin_orbit_per_eV_per_atom": 0.35, "dimensions_of_bonding": 3, "is_polar": true, "nearest_neighbours_Å": {"B–B": 1.88, "Ta–B": 2.43, "Hf–B": 2.46}, "neighbours": {"Hf1": "7 B at 2.49 to 2.71 Å, 2 Ta at 3.04 Å and 8 Hf at 3.04 to 3.49 Å", "Hf2": "7 B at 2.46 to 2.71 Å, 6 Hf at 3.03 to 3.49 Å and 4 Ta (2 at 3.04 and 2 at 3.05 Å)", "Hf3": "7 B at 2.48 to 2.76 Å, 8 Hf at 3.03 to 3.18 Å and 2 Ta at 3.42 and 3.44 Å", "Ta": "7 B (6 at 2.43 to 2.45 and 1 at 2.81 Å), 8 Hf (6 at 3.04 to 3.05 and 2 at 3.42 to 3.44 Å) and 2 Ta at 3.18 Å", "B1 and B2": "2 B at 1.88 Å (115 to 116° apart), 2 Ta at 2.43 to 2.44 Å and 5 Hf at 2.49 to 2.71 Å", "B3": "2 B at 1.88 Å (116° apart), 2 Ta at 2.43 and 2.81 Å and 5 Hf (2 at 2.46, 2 at 2.49 and 1 at 2.51 Å)", "B4": "2 B at 1.88 Å (115° apart), 1 Ta at 2.45 Å and 6 Hf at 2.48 to 2.76 Å"}, "lowest_mixture_of_other_formulas": [{"formula": "HfB2", "space_group": "P6/mmm", "share_of_atoms": 0.625, "formation_energy_eV_per_atom": -1.07, "structure_is_from": "the Materials Project"}, {"formula": "Ta3B2", "space_group": "P4/mbm", "share_of_atoms": 0.208, "formation_energy_eV_per_atom": -0.741, "structure_is_from": "the Materials Project"}, {"formula": "Hf", "share_of_atoms": 0.167}], "energy_above_that_mixture_meV_per_atom": 12}, "notes_on_the_results": {"notes": ["The relaxed crystal is itself among the listed phases, one built by analogy with a form of Ti₃MoB₄.", "No lower state came from starting with parallel spins."]}, "run_times": {"relaxation_and_ground_state": ["The learned potential PET-MAD, first guess at the structure, which DFT may not use (8 atoms): 13 s on 4 vCPUs (Intel Xeon).", "r²SCAN single point, 4 runs (8 atoms): from 15 s (96 k-points, spin-polarised) to 29 s (320 k-points, spin-polarised, light settings) on 4 vCPUs (AMD EPYC), summing to 82 s.", "r²SCAN single point (8 atoms, 864 k-points): 12 s on 16 vCPUs (AMD EPYC).", "r²SCAN relaxation, 2 runs (8 atoms): 13 s (360 k-points, 6 steps) and 21 s (864 k-points, 4 steps) on 16 vCPUs (AMD EPYC).", "r²SCAN single point with band energies (8 atoms, 420 k-points, bands at 564 k-points): 20 s on 16 vCPUs (AMD EPYC).", "r²SCAN single point with density of states (8 atoms, 200 k-points, 1,600-point k-mesh for the density of states): 11 s on 16 vCPUs (AMD EPYC).", "r²SCAN+SOC single point with density of states (8 atoms, 200 k-points, 1,600-point k-mesh for the density of states): 41 s on 16 vCPUs (AMD EPYC).", "Together these used 38 vCPU-minutes."]}}